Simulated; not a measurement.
{"formula": "CaPt2", "space_group": "P6_3/mmc", "property": "dilute substitutional solute", "of": {"solute": "Mg"}, "method": {"name": "r²SCAN supercell, relaxed in a fixed cell and corrected for its strain", "program": "dft", "known_error": "In pure non-magnetic metals, plain r²SCAN missed 22 measured heats of solution by 0.13 eV on average and up to 0.5, 32 changes of volume by 0.6 Å³ and up to 3.8, with transition metals' the worst, and 18 bindings with a vacancy by 0.07 eV and up to 0.2, and all three heats at saturation were 0.3 to 0.7 eV too high; no compound was checked."}, "notes": ["One atom of Mg took the place of one of Pt or Ca in a supercell of 48 atoms that repeats every 10.4 Å, and the atoms were relaxed in the fixed cell. Each of three unlike sites was calculated.", "An element's sites are numbered in the order in which the structure lists them.", "The values leave out spin–orbit coupling.", "The remaining notes are on the crystal's structure and ground state.", "A real form can lie above another if it is made at high pressure or temperature. DFT can also misrank two forms, as r²SCAN puts rutile above anatase, and hcp Co above bcc."], "structure": {"cell": {"a": 5.396, "c": 8.921}, "sites": [["Ca", "4f", "1/3", "2/3", 0.0651], ["Pt", "2a", 0, 0, 0], ["Pt", "6h", 0.8312, 0.6624, 0.25]], "relaxed_in": "r²SCAN", "starting_structure": "a calculated one from the Materials Project"}, "values": {"replaces": "Pt", "site": ["Pt", "2a", 0, 0, 0], "heat_of_solution_from_its_element_eV": -0.89, "chemical_potential_of_the_replaced_atom_for_that_heat_from_its_element_eV": -0.75, "heat_of_solution_at_saturation_eV": 0.19, "change_of_volume_Å3_per_solute_atom": 2.7}, "ground_state": {"method": "r²SCAN", "program": "dft", "energy_above_hull_meV_per_atom": 62, "magnetic_order": "none"}, "notes_on_the_results": {"notes": ["Its heat of solution on Pt1 is −0.89 eV, counted from hcp Mg (space group P6_3/mmc), so dissolving it gives off heat. That is for the growth of the host that favours the solute most, with a chemical potential, counted from the element at 0 K, of −0.75 eV for Pt, in equilibrium with solid Ca₂Pt₃ from Alexandria. The heat would be −0.85 eV on Ca and −0.46 eV on Pt2, in the growth that favours each. So those differences needn't be site preferences. The Mg prefers the site of Pt1 to that of Ca by 0.71 eV where the host is grown poorest in Pt, and the site of Ca to that of Pt1 by 0.30 eV where it is poorest in Ca. At saturation the heat on Pt1 is 0.19 eV, with chemical potentials, counted from the elements at 0 K, of −1.08 eV for Mg and −0.75 eV for Pt, in equilibrium with solid Ca₂Pt₃ from Alexandria and solid MgPt (structure by analogy). That heat depends on how stable solid Ca₂Pt₃ and solid MgPt really are, for which only a predicted structure was used. The higher the heat at saturation, the less dissolves.", "With the Mg on Pt1, relaxing moves the nearest atoms: 6 Pt by 0.06 Å inwards; 6 Ca by 0.09 Å outwards. The Mg stays on the site, and as nearest neighbours has 6 Pt at 2.67 Å and 6 Ca at 3.26 Å. By the cell's stress and the host's bulk modulus, each atom of Mg would swell the crystal by 2.7 Å³, or 15% of a mean atom's volume. This state has no moments, and no run started with one on the solute.", "On Ca the Mg would change the volume by −4.7 Å³, and has 12 Pt at 3.12 to 3.18 Å and 4 Ca at 3.26 to 3.30 Å. On Pt2 it would change the volume by +3.2 Å³, and has 6 Pt at 2.63 to 2.70 Å and 4 Ca at 3.24 Å.", "No site between the atoms was calculated. Each cell was relaxed again after the Mg had been pushed 0.3 Å off its place, so that no symmetry could hold it. That gained no more than 0.02 eV. A lower form may still have been missed. Zero-point motion and the entropy of vibrations are left out.", "The remaining notes are on the crystal's structure and ground state.", "The crystal lies 62 meV per atom above another structure of this formula, one from the Materials Project in space group Fd-3m."]}, "run_times": {"this_property": ["Choice of a supercell: 2 s on 16 vCPUs (AMD EPYC).", "r²SCAN single point, 3 runs (12 atoms, 756 k-points): 55 s to 1.8 min each on 4 vCPUs (Intel Xeon), summing to 3.6 min.", "r²SCAN single point, 6 runs (48 atoms): from 65 s (3×3×3 k-mesh, spin-polarised) to 4.1 min (189 k-points) on 16 vCPUs, summing to 12 min.", "r²SCAN relaxation in a fixed cell, 9 runs (48 atoms, 3×3×3 k-mesh): from 30 s (3 steps) to 1.7 min (5 steps) on 16 vCPUs, summing to 8.7 min.", "Together these used 5.8 vCPU-hours.", "Its runs, timed or not, include those on the perfect crystal, but not any shared ones behind its elements' energies and its competing phases."]}}